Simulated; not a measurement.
{"formula": "Ca2SBr2", "space_group": "R-3m", "property": "relaxed structure and formation energy", "method": {"name": "r²SCAN+rVV10", "program": "dft", "known_error": "On layered crystals in our tests, it missed measured formation enthalpies by 0.08 eV per atom and volumes by 1.9% on average. Its competing phases and elements may have used any of our builds. Put on one zero, their energies agreed within 0.13 meV per atom in nine of ten, but about one magnetic run in fifty ended in another state."}, "notes": ["A learned potential took the relaxation's first steps, and DFT finished it. No distortion of lower symmetry was looked for, except any that an order of spins or orbitals brings, so the crystal may be unstable against one.", "The hull is built from a list of measured and predicted phases of these elements, in the same method. Most of those were relaxed by a learned potential and then loosely by DFT, which in a few left the potential's cell as it was.", "The formation energy is relative to fcc Ca, orthorhombic S₈ and solid Br₂.", "Our list of phases has no other structure of this formula, so none was compared.", "The gap in r²SCAN+rVV10 is typically 20 to 30% too narrow, by our tests."], "structure": {"cell": {"a": 4.105, "c": 28.835}, "sites": [["Ca", "6c", 0, 0, 0.3895], ["S", "3a", 0, 0, 0], ["Br", "6c", 0, 0, 0.2213]], "relaxed_in": "r²SCAN+rVV10", "before_relaxation": {"source": "a calculated one from the Alexandria database", "space_group": "R-3m", "cell": {"a": 4.151, "c": 31.096}, "sites": [["Ca", "6c", 0, 0, 0.3857], ["S", "3a", 0, 0, 0], ["Br", "6c", 0, 0, 0.2288]]}}, "values": {"formation_energy_eV_per_atom": -2.364, "energy_above_hull_meV_per_atom": 9, "cohesive_energy_eV_per_atom": 4.46, "band_gap_eV": 3.87, "gap_is_direct": false, "least_direct_gap_eV": 4.58, "density_g_per_cm3": 3.22, "volume_Å3_per_atom": 28.05, "magnetic_order": "none", "dimensions_of_bonding": 2, "is_polar": false, "nearest_neighbours_Å": {"Ca–Br": 2.87, "Ca–S": 2.87}, "neighbours": {"Ca": "3 Br at 2.87 Å and 3 S at 2.87 Å [CaBr₃S₃ octahedron]", "S": "6 Ca at 2.87 Å", "Br": "3 Ca at 2.87 Å"}, "lowest_mixture_of_other_formulas": [{"formula": "CaBr2", "space_group": "R-3m", "share_of_atoms": 0.6, "formation_energy_eV_per_atom": -2.298, "structure_is_from": "Alexandria"}, {"formula": "CaS", "space_group": "Fm-3m", "share_of_atoms": 0.4, "formation_energy_eV_per_atom": -2.485, "structure_is_from": "the Materials Project"}], "energy_above_that_mixture_meV_per_atom": 9}, "notes_on_the_results": {"notes": ["Through its 3 S and 3 Br, Ca shares edges with 9 Ca, and corners with 3 Ca (Ca–S–Ca 180°).", "The strongest bonds, judged by their lengths, form layers, and the shortest contact between those is Br–Br at 3.94 Å.", "The CaBr₂ in the mixture lies 7 meV per atom below a measured form, which is in space group Pnnm (COD 4031227).", "No moments survive from a start with parallel spins.", "The band gap is indirect, from Γ to the zone-boundary point k = (0, 0.5, 1). The least direct gap lies at the zone-boundary point k = (0.5, 0, 0.5). Here k is in the reciprocal axes of the conventional cell."]}, "run_times": {"relaxation_and_ground_state": ["The learned potential PET-MAD, first guess at the structure, which DFT may not use (5 atoms): 10 s on 4 vCPUs (AMD EPYC).", "r²SCAN+rVV10 single point (5 atoms, 100 k-points, spin-polarised): 8 s on 4 vCPUs (Intel Xeon).", "r²SCAN+rVV10 relaxation (5 atoms, 100 k-points, 7 steps): 6 s on 4 vCPUs (AMD EPYC).", "r²SCAN+rVV10 relaxation (5 atoms, 338 k-points, 2 steps): 7 s on 16 vCPUs (Intel Xeon).", "r²SCAN+rVV10 single point with band energies, 3 runs (5 atoms, 100 k-points): from 3 s (bands at 11 k-points) to 6 s (bands at 25 k-points) on 4 vCPUs, summing to 14 s.", "Together these used 4.4 vCPU-minutes."]}}